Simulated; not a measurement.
{"reaction": "SiCl3(SH) → SiCl3 + SH", "what": "Loss of SH from trichloro(sulfanyl)silane as a radical, in the gas", "ligands": {"SH": "sulfanyl"}, "about": "Each species is calculated as one uncharged molecule in vacuum, in its lowest form found, whatever its form in a real solid, liquid or vapour. Molecules are chosen to fill series, and some have never been made.", "series": ["Loss of SH from MCl3(SH) as a radical, in the gas", "Loss of X from SiCl3X as a radical, in the gas", "Loss of SH from Si(SH)Z3 as a radical, in the gas"], "method": {"program": "The DFT code, in Gaussian basis sets, with all electrons and scalar relativity (X2C).", "structures": "Shapes, conformers and spins were searched with the learned potential OrbMol-v2. The lowest few of each spin were then relaxed in PBE0-D3(BJ), which also gave the harmonic vibrations. That used x2c-TZVPPall on C and H, and the energies' basis on other atoms.", "energies": "Single points on those structures, each with a search for lower electronic states, in x2c-TZVPPall (quadruple zeta from K on) with added diffuse functions, and with no counterpoise correction. Open shells are unrestricted, and so is a singlet where that lowers it. Each species has the spin that is lowest in ωB97M-V, which is the main method. ωB97M(2) is a double hybrid.", "CCSD(T)": "On restricted Hartree–Fock orbitals, in x2c-TZVPPall, plus MP2's change on going to x2c-QZVPPall with added diffuse functions. Hf to Hg instead have cc-pwCVTZ-PP and cc-pwCVQZ-PP, with core potentials. The valence is correlated, with any shells just under it, and the rest is frozen. It isn't extrapolated to a complete basis.", "thermal_terms": "An ideal gas at 1 bar, of rigid rotors with PBE0-D3(BJ)'s unscaled harmonic vibrations. The entropy of modes under about 100 cm⁻¹ is damped by Grimme's formula. Only one conformer counts, so entropies and free energies of floppy molecules are rough. All the methods share these terms, and the spin–orbit shift.", "charges_and_bond_orders": "Intrinsic charges and spin populations come from the DFT code's own form of intrinsic atomic orbitals, and bond orders are Wiberg–Mayer indices in similar orbitals.", "spin_orbit_coupling": "Only degenerate radicals' first-order lowering is counted, from their PBE0 orbitals, or for a free atom from the DFT code's built-in PBE atom."}, "check_against_measurements": "This reaction counts as unchecked, as the check had too few cases like it. On 36 measured main-group bond enthalpies (nearly all to H, halogens or alkyls, and none of them to Ga or In), ωB97M-V is off by a mean of 10 kJ/mol (3.1%), and passes the marks that were set beforehand.", "check_of_the_search": "Of 139 random reactions that were searched again, with 2.5 times the effort and other random starts, 0 of 263 species and 2 of 32 saddles came out over 4 kJ/mol lower. The largest fall in a barrier was 41 kJ/mol (13%). The reaction enthalpies moved by a mean of 0.1 kJ/mol (0.04%). That leaves out 1 whose repeat hadn't ended.", "products_less_reactants": {"enthalpy_at_298_K_kJ_per_mol": {"ωB97M-V": 378.7, "PBE0-D3(BJ)": 363.6, "r²SCAN-D4": 354.8, "ωB97M(2)": 377.8, "CCSD(T)": 370.8}, "agreement": "The 5 values agree on its sign. They span 24 kJ/mol, or 6% of ωB97M-V's.", "its_parts_kJ_per_mol": {"ωB97M-V electronic energy": 388.2, "spin–orbit shift": -2.3, "PBE0-D3(BJ) zero-point energy": -11.0, "heating to 298 K": 3.8}, "PBE0-D3(BJ)_entropy_at_298_K_J_per_mol_K": 150, "ωB97M-V_Gibbs_energy_at_1_bar_kJ_per_mol": {"298 K": 334, "500 K": 303, "700 K": 273}, "D3(BJ)_dispersion's_part_of_PBE0's_value_kJ_per_mol": 9.5}, "the_broken_bond_in_PBE0-D3(BJ)": {"ligand": "SH", "distances_Å": {"Si–S": 2.105}, "bond_order": 0.98, "relaxed_force_constant_N_per_m": 265, "ligand's_intrinsic_charge_e": -0.17, "ligand's_Bader_charge_e": -0.64, "electronic_energy_to_part_the_unrelaxed_fragments_kJ_per_mol": 373, "their_relaxation_afterwards_kJ_per_mol": {"the rest": -1, "the ligand": 0}}, "ceilings_on_the_rate": {"method": "A rough ceiling, as no path was searched: the equilibrium constant, times the rate at which the two products would rejoin if every collision of hard spheres 5 Å across did so, and at most kT/h. A barrier to rejoining, a change of spin or the need to line up makes the real rate lower, perhaps by powers of ten. It's the forward rate alone, in the high-pressure limit, so a small molecule at a reactor's pressure can be far slower, and a surface far faster. The rates aren't checked against measurements, and an error of 10 kJ/mol changes one 8-fold at 300 °C. The methods share their entropies, whose error can be tenfold too, and isn't in the spread.", "200 °C": {"log10_of_the_rate_per_s": {"ωB97M-V": -24.0, "PBE0-D3(BJ)": -22.4, "r²SCAN-D4": -21.4, "ωB97M(2)": -23.9, "CCSD(T)": -23.2}, "spread_across_methods_in_powers_of_ten": 2.6, "in_ωB97M-V": {"set_by": "the products' parting", "ΔH_kJ_per_mol": 378, "log10_of_the_prefactor_of_exp(−ΔH/RT)_per_s": 17.7}}, "300 °C": {"log10_of_the_rate_per_s": {"ωB97M-V": -16.8, "PBE0-D3(BJ)": -15.4, "r²SCAN-D4": -14.6, "ωB97M(2)": -16.7, "CCSD(T)": -16.1}, "spread_across_methods_in_powers_of_ten": 2.2, "in_ωB97M-V": {"set_by": "the products' parting", "ΔH_kJ_per_mol": 378, "log10_of_the_prefactor_of_exp(−ΔH/RT)_per_s": 17.6}}, "400 °C": {"log10_of_the_rate_per_s": {"ωB97M-V": -11.7, "PBE0-D3(BJ)": -10.5, "r²SCAN-D4": -9.8, "ωB97M(2)": -11.6, "CCSD(T)": -11.1}, "spread_across_methods_in_powers_of_ten": 1.9, "in_ωB97M-V": {"set_by": "the products' parting", "ΔH_kJ_per_mol": 377, "log10_of_the_prefactor_of_exp(−ΔH/RT)_per_s": 17.6}}}, "species": [{"species": "SiCl3(SH)", "name": "trichloro(sulfanyl)silane", "formula": "HCl3SSi", "spin": "singlet", "starts_relaxed": {"by the learned potential": 24, "by DFT, until clearly higher": 3}, "in_PBE0-D3(BJ)": {"bonds_to_the_centre": [{"ligand": "Cl", "count": 3, "distances_Å": {"Si–Cl": 2.028}, "bond_order": 0.9, "relaxed_force_constant_N_per_m": 301, "ligand's_intrinsic_charge_e": -0.29}, {"ligand": "SH", "count": 1, "distances_Å": {"Si–S": 2.105}, "bond_order": 0.98, "relaxed_force_constant_N_per_m": 265, "ligand's_intrinsic_charge_e": -0.17}], "angles_degrees": {"Cl–Si–Cl": [107, 110], "Cl–Si–S": [106, 112]}, "centre's_charge_e": {"intrinsic": 1.05, "Bader": 2.88}, "dipole_moment_D": 1.06, "highest_filled_level_eV": -8.22, "orbital_gap_eV": 7.41, "zero_point_energy_kJ_per_mol": 40.4, "entropy_at_298_K_J_per_mol_K": 365, "strongest_harmonic_infrared_bands_[cm⁻¹,km/mol]": [[201, 5], [213, 24], [598, 445], [774, 20], [2696, 5]], "atoms_Å": "Si 0.000 0.000 0.000; Cl 0.615 -1.781 -0.751; Cl -0.636 1.195 -1.517; Cl 1.569 0.941 0.887; S -1.540 -0.442 1.365; H -1.731 0.853 1.672"}}, {"species": "SiCl3", "name": "silicon trichloride", "formula": "Cl3Si", "spin": "doublet", "⟨S²⟩_in_ωB97M-V": 0.752, "starts_relaxed": {"by the learned potential": 16, "by DFT, until clearly higher": 3}, "in_PBE0-D3(BJ)": {"bonds_to_the_centre": [{"ligand": "Cl", "count": 3, "distances_Å": {"Si–Cl": 2.043}, "bond_order": 0.97, "relaxed_force_constant_N_per_m": 277, "ligand's_intrinsic_charge_e": -0.28}], "angles_degrees": {"Cl–Si–Cl": [109]}, "centre's_charge_e": {"intrinsic": 0.83, "Bader": 2.2}, "centre's_intrinsic_spin_population": 0.73, "dipole_moment_D": 0.56, "highest_filled_level_eV": -7.11, "orbital_gap_eV": 3.62, "zero_point_energy_kJ_per_mol": 13.2, "entropy_at_298_K_J_per_mol_K": 320, "strongest_harmonic_infrared_bands_[cm⁻¹,km/mol]": [[162, 2], [237, 5], [470, 19], [586, 336]], "atoms_Å": "Si 0.000 0.000 0.000; Cl 1.492 -1.090 -0.872; Cl 0.584 1.951 0.158; Cl -0.384 -0.747 1.862"}}, {"species": "SH", "name": "sulfanyl radical", "formula": "HS", "smiles": "[SH]", "spin": "doublet", "⟨S²⟩_in_ωB97M-V": 0.753}], "run_times": ["search over shapes, conformers and spins, with the learned potential OrbMol-v2, 3 runs (2 to 6 atoms): 11 to 23 s each on 4 vCPUs (AMD EPYC).", "PBE0-D3(BJ) relaxations and vibrations, in the DFT code, 3 runs (2 to 6 atoms): 5 to 258 s each on 4 vCPUs (AMD EPYC).", "single points in four functionals, with PBE0's charges and bond orders, in the DFT code, 3 runs (2 to 6 atoms): 8 to 54 s each on 4 vCPUs (AMD EPYC).", "CCSD(T) in a triple-zeta basis, and MP2 in a quadruple-zeta one, in the DFT code, 2 runs (4 to 6 atoms): 19 to 31 s each on 8 vCPUs (AMD EPYC).", "CCSD(T) in a triple-zeta basis, and MP2 in a quadruple-zeta one, in the DFT code (2 atoms): 4 s on 4 vCPUs (AMD EPYC).", "PBE0-D3(BJ) single points of the two unrelaxed fragments, in the DFT code (4 atoms): 5 s on 4 vCPUs (AMD EPYC)."]}